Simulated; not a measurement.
{"formula": "NaAl11O17", "space_group": "P6_3/mmc", "property": "relaxed structure and ground state", "method": {"name": "revPBE+D3", "program": "dft", "in_general": "The crystal is relaxed with density functional theory in a plane-wave PAW code, using revPBE+D3, with spin. That is revPBE, a GGA functional, with the D3(BJ) correction for dispersion forces. DFT starts from a learned potential's guess (PET-MAD or PET-OMat) where that lies near the starting structure, and from the starting structure too where the guess goes far. A few collinear magnetic orders are tried wherever a moment survives, and the relaxation keeps the starting symmetry unless such an order lowers it. All this is at 0 K, for perfectly ordered crystals, without zero-point energy, spin–orbit coupling or a Hubbard U.", "caveats": ["Real β-alumina has extra Na and O, disordered in its conducting planes. This is the ideal NaAl₁₁O₁₇."]}, "values": {"volume_Å3_per_atom": 10.67, "density_g_per_cm3": 3.18, "formation_energy_eV_per_atom": -2.885, "band_gap_eV": 4.72, "least_direct_gap_eV": 4.72, "magnetic_order": "none"}, "structure": {"cell": {"a": 5.619, "c": 22.637}, "sites": [["Na", "2c", "1/3", "2/3", 0.25], ["Al", "2a", 0, 0, 0], ["Al", "4f", "1/3", "2/3", 0.5249], ["Al", "4f", "1/3", "2/3", 0.6754], ["Al", "12k", 0.1672, 0.3344, 0.1069], ["O", "2d", "1/3", "2/3", 0.75], ["O", "4e", 0, 0, 0.1426], ["O", "4f", "1/3", "2/3", 0.0552], ["O", "12k", 0.1572, 0.3144, 0.5499], ["O", "12k", 0.4962, 0.9924, 0.1465]], "relaxed_in": "revPBE+D3", "starting_structure": "a calculated one from the Materials Project", "before_relaxation": {"space_group": "P6_3/mmc", "cell": {"a": 5.591, "c": 22.546}, "sites": [["Na", "2c", "1/3", "2/3", 0.25], ["Al", "2a", 0, 0, 0], ["Al", "4f", "1/3", "2/3", 0.525], ["Al", "4f", "1/3", "2/3", 0.6754], ["Al", "12k", 0.1675, 0.335, 0.1068], ["O", "2d", "1/3", "2/3", 0.75], ["O", "4e", 0, 0, 0.1415], ["O", "4f", "1/3", "2/3", 0.0554], ["O", "12k", 0.1571, 0.3142, 0.5499], ["O", "12k", 0.4968, 0.9936, 0.1459]]}}, "notes_on_the_results": {"notes": ["Relaxed NaAl₁₁O₁₇: space group P6_3/mmc, 58 atoms in the primitive cell, 10.67 Å³ per atom, 3.18 g/cm³", "Neighbours: Na has 9 O (6 at 2.83 and 3 at 3.24 Å). Al1 and Al4 have 6 O at 1.82 to 2.04 Å [AlO₆ octahedron, uneven bonds, angles 81 to 101°]. Al2 has 4 O at 1.81 Å [AlO₄ tetrahedron]. Al3 has 4 O (1 at 1.69 and 3 at 1.78 Å) [AlO₄ tetrahedron]. O1 has 2 Al at 1.69 Å (180° apart) and 3 Na at 3.24 Å. O2 has 3 Al at 1.82 Å. O3 and O4 have 4 Al at 1.81 to 2.04 Å. O5 has 3 Al (1 at 1.78 and 2 at 1.83 Å) and 1 Na at 2.83 Å. The shortest Al–Al distance is 2.80 Å and Na–Al 3.62 Å.", "Formation energy: −2.885 eV per atom, from bcc Na (space group Im-3m), fcc Al (space group Fm-3m) and O₂ molecules.", "Magnetism: no moments survive from a start with parallel spins.", "Band gap (revPBE+D3): 4.72 eV, direct, at Γ."]}, "run_times": {"this_calculation": ["The learned potential PET-MAD, first guess at the structure, which DFT may not use (58 atoms): 25 s on 4 vCPUs (AMD EPYC).", "revPBE+D3 single point (58 atoms, 16 k-points, spin-polarised): 32 s on 4 vCPUs (Intel Xeon).", "revPBE+D3 relaxation, 2 runs (58 atoms): 7 s (16 k-points, 6 steps) and 13 s (98 k-points, 2 steps) on 16 vCPUs (AMD EPYC).", "revPBE+D3 single point with band energies (58 atoms, 16 k-points, bands at 24 k-points): 15 s on 16 vCPUs (Intel Xeon).", "revPBE+D3 single point with band energies (58 atoms, 16 k-points, bands at 3 k-points): 10 s on 4 vCPUs (AMD EPYC).", "s-dftd3, D3 dispersion energies at several volumes (58 atoms): 2 s on 4 vCPUs (AMD EPYC).", "Together these used 14 vCPU-minutes."]}}